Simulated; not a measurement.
{"formula": "RbRe2O2F9", "space_group": "P2/c", "property": "one free layer's structure and bands, and the energy to peel it off the crystal", "method": {"name": "r²SCAN+rVV10, with HSE06 for the gap that is marked so", "program": "dft", "known_error": "Layers with moments or a Hubbard U are all but untested against measurement, and in our tests of r²SCAN+rVV10 on others its exfoliation energies lay within the wide scatter of measurements for three crystals and 35% under the one measurement for a fourth, the gaps of 11 monolayers were on average a fifth narrower than tunnelling spectra give on a substrate (which itself narrows them), and the ionisation energies of three dichalcogenides were within 0.15 eV of the usual values on a substrate, so that with the narrow gaps their affinities came out 0.4 to 0.6 eV too large, while wide-gap BN's ionisation energy was 1.5 eV too small. Those tests were all without HSE06."}, "notes": ["X lies along the layer's a, and Y along its b.", "The layer's other figures leave out spin–orbit coupling.", "The shortest contact between the crystal's layers is F–F.", "The layer was relaxed with about 14 Å of vacuum between its images, keeping its symmetry, and wasn't tested for distortions or unstable vibrations. Its cell is converged to about 0.3% by its stress, with any steps made between relaxations in fixed cells.", "The space group and the ground state are the bulk crystal's, as are the sizes of the errors in the later notes, though their warnings about the method hold for the layer too.", "The remaining notes are on the crystal's structure and ground state.", "Without a U, the gap in r²SCAN+rVV10 of a compound with moments on an open d shell can be several times too narrow.", "With spin–orbit coupling a gap in r²SCAN+rVV10 is usually too narrow, so it needn't be nearer the real one than the gap without.", "The magnetic orders were compared without spin–orbit coupling, which is strong on Re, and can change which is lowest.", "r²SCAN+rVV10 can choose the wrong magnetic order, or give one to a crystal that really has none."], "caution": "Some of these results are doubtful; see the notes after them.", "values": {"exfoliation_energy_meV_per_Å2": 18.2, "exfoliation_energy_meV_per_atom": 38, "layer_band_gap_eV": 1.72, "layer_gap_is_direct": null, "layer_least_direct_gap_eV": 1.81, "layer_least_direct_gap_at": "S", "layer_band_gap_hse06_eV": 3.19, "layer_band_gap_with_spin_orbit_eV": 1.56, "layer_ionisation_energy_eV": 6.64, "layer_electron_affinity_eV": 4.92, "layer_magnetic_order": "antiferromagnetic", "layer_thickness_between_outermost_nuclei_Å": 7.11, "layer_strain_when_freed_percent": {"least": -0.4, "greatest": -0.2}, "layer_spacing_in_the_crystal_Å": 6.94, "shortest_contact_between_layers_Å": 2.89}, "structure": {"free_layer": {"layer_group_in_its_standard_setting": "p211", "cell": {"a": 5.071, "b": 5.665, "gamma": 90.0}, "columns": ["element", "x", "y", "height_Å", "moment_within_its_sphere_μB"], "atoms": [["Rb", 0.1533, 0.0, 0.0, 0.0], ["Re", 0.571, 0.4652, -2.019, 0.35], ["Re", 0.571, 0.5348, 2.019, -0.35], ["O", 0.6872, 0.4336, -3.554, -0.06], ["O", 0.6872, 0.5664, 3.554, 0.06], ["F", 0.2416, 0.316, -2.187, 0.05], ["F", 0.3966, 0.7558, -2.163, 0.06], ["F", 0.69, 0.1811, -1.242, 0.05], ["F", 0.8522, 0.6287, -1.228, 0.06], ["F", 0.4253, 0.5, 0.0, 0.0], ["F", 0.8522, 0.3713, 1.228, -0.06], ["F", 0.69, 0.8189, 1.242, -0.05], ["F", 0.3966, 0.2442, 2.163, -0.06], ["F", 0.2416, 0.684, 2.187, -0.05]], "relaxed_in": "r²SCAN+rVV10"}, "bulk_crystal": {"cell": {"a": 5.69, "b": 5.08, "c": 14.505, "beta": 106.96}, "sites": [["Rb", "2e", 0, 0.1691, 0.25], ["Re", "4g", 0.3558, 0.2553, 0.6058], ["O", "4g", 0.2414, 0.3802, 0.4965], ["F", "2f", 0.5, 0.8975, 0.25], ["F", "4g", 0.1147, 0.3634, 0.6633], ["F", "4g", 0.2009, 0.0754, 0.0908], ["F", "4g", 0.3597, 0.0875, 0.9051], ["F", "4g", 0.4427, 0.4634, 0.3353]], "relaxed_in": "r²SCAN+rVV10", "starting_structure": "a guess, made by putting other elements into another crystal's structure, and relaxing or resizing it with learned potentials"}}, "ground_state": {"method": "r²SCAN+rVV10", "program": "dft", "energy_above_hull_meV_per_atom": 0, "magnetic_order": "ferrimagnetic", "kind_of_order_is_decided_in_this_method": false}, "notes_on_the_results": {"notes": ["The layer's gap comes out indirect, with its valence top at Y and its conduction bottom at X, but by under 0.1 eV, too little for the method to settle.", "In HSE06, by the DFT code, at the same positions and without spin–orbit coupling, the layer's gap is 3.19 eV. The crystal's gap in HSE06 is 3.15 eV.", "In the DFT code's r²SCAN+rVV10, the layer's gap is 1.56 eV with spin–orbit coupling and 1.72 eV without. The run with the coupling was started with the spins along the layer's normal.", "The free layer keeps the order of spins that it has within the crystal, though the crystal as a whole is ferrimagnetic, and no other was tried.", "The remaining notes are on the crystal's structure and ground state.", "The magnetic order is undecided, since the lowest states are too close to rank with confidence.", "The gap depends on the order: in r²SCAN+rVV10 and on the same k-points, another state, with opposed spins and no net moment, has a gap that is 0.05 eV wider."]}, "run_times": {"this_property": ["r²SCAN+rVV10 single point, 6 runs (spin-polarised): from 8 s (14 atoms, 20 k-points, cell with vacuum) to 38 s (28 atoms, 40 k-points) on 16 vCPUs, summing to 2.2 min.", "r²SCAN+rVV10 relaxation in a fixed cell, 9 runs (14 atoms, 20 k-points, spin-polarised, cell with vacuum): from 14 s (7 steps) to 95 s (6 steps) on 16 vCPUs, summing to 6.0 min.", "r²SCAN+rVV10 single point with band energies, 5 runs (14 atoms, spin-polarised, cell with vacuum): from 16 s (12 k-points, bands at 13 k-points) to 57 s (20 k-points, bands at 67 k-points) on 16 vCPUs (Intel Xeon), summing to 3.1 min.", "HSE06 single point with band energies (14 atoms, 18 k-points, bands at 3 k-points, spin-polarised, cell with vacuum): 2.1 min on 32 vCPUs (Intel Xeon).", "HSE06 single point with band energies (28 atoms, 18 k-points, bands at 4 k-points, spin-polarised): 56 s on 16 vCPUs (AMD EPYC).", "r²SCAN+rVV10+SOC single point with band energies, 2 runs (14 atoms, 12 k-points, cell with vacuum): 22 s (bands at 13 k-points) and 38 s (with a search for the band edges over many further k-points) on 16 vCPUs (Intel Xeon).", "Together these used 4.6 vCPU-hours."]}}